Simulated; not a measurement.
{"formula": "Sc2CoRh", "space_group": "P4/mmm", "property": "magnetocrystalline anisotropy and orbital moments", "method": {"name": "r²SCAN with spin–orbit coupling, in the projected form, by second variation, summed by tetrahedra", "program": "dft", "known_error": "On 20 ferromagnetic metals in our tests, given their measured structures and orders, it had the measured easy direction for 16 and the anisotropy constant within a factor of two for 10, but another order can reverse its sign. r²SCAN has no unique form for spins that can tilt. On 60 random magnets with small cells, in the DFT code but with smearing, older PAW data and coarser k-meshes, the spin–orbit part in its multicollinear form, which we trust less, differed from the projected form's by a median of 21%, and had the other sign for 6. In the projected form, second variation came within 10% of self-consistent runs for 56 of the 58 of those that had both."}, "notes": ["The anisotropy is for 0 K, and includes the dipolar energy. We haven't tested the orbital moments against measurements.", "The remaining notes are on the crystal's structure and ground state.", "r²SCAN can give a metal moments that are too large, or that the real one lacks, and can choose the wrong order."], "caution": "Some of these results are doubtful; see the notes after them.", "values": {"anisotropy_constant_MJ_per_m3": -0.007, "anisotropy_energy_meV_per_magnetic_atom": -0.0028, "easy_plane_at_right_angles_to": "c", "direction_is_clear_of_the_k_point_error": false, "spin_magnetisation_T": 0.05, "orbital_moments_μB": {"spins along c": {"Sc": -0.007, "Co": 0.041, "Rh": -0.002}, "spins along a": {"Sc": -0.005, "Co": 0.042, "Rh": 0.007}}}, "structure": {"cell": {"a": 3.168, "c": 6.388}, "sites": [["Sc", "2g", 0, 0, 0.2435], ["Co", "1c", 0.5, 0.5, 0], ["Rh", "1d", 0.5, 0.5, 0.5]], "relaxed_in": "r²SCAN", "starting_structure": "a calculated one from the Alexandria database"}, "ground_state": {"method": "r²SCAN", "program": "dft", "energy_above_hull_meV_per_atom": 0, "magnetic_order": "ferromagnetic"}, "notes_on_the_results": {"notes": ["Spin–orbit coupling is added to the collinear state by second variation. In r²SCAN the spin moments within atomic spheres are Sc −0.22, Co 1.24, Rh 0.05 μB.", "The spins come out lying in the plane at right angles to c. Along c they cost 0.0028 meV per magnetic atom more, so K = −0.0070 MJ/m³, to within about 0.0267 from the k-points and how they are summed. K is too near its error, so which direction is easier isn't settled.", "In meV per magnetic atom, the energy along a less that along c is made of −0.0055 from spin–orbit coupling in second variation with smearing, +0.0061 from removing the smearing and −0.0034 from the dipolar fields between the atoms (without a sample's shape). Half the change in each element's spin–orbit energy is Sc −0.0023, Co −0.0204, Rh +0.0186. That splits what two elements cause together equally between them, and would add up to the first part if second order were exact. The shares leave out what removing the smearing adds, so they are at best a rough guide to which element causes the anisotropy.", "Orbital moments are means over a site's atoms, projected on orthogonalised (Löwdin) atomic orbitals, in second variation, and positive where parallel to the atom's spin.", "The anisotropy field 2|K|/M would be 0.323 T, but no field, magnetic hardness or energy product is given as a value, since K's sign isn't settled.", "The elements' parts nearly cancel, so second variation may be far off a self-consistent result.", "The dipolar part is summed over the spin density of the run without spin–orbit coupling. It leaves out each atom's field on itself, taking an atom to be all the points that lie nearest to it. With touching spheres as the atoms, it would be −0.0028 meV per magnetic atom, in place of −0.0034.", "In its projected form, r²SCAN sees the spin density only along the direction that is being tested, so a tilt of the spins away from that direction has no exchange field.", "The finest k-mesh has 4,608 points. The directions' energies are summed on it by tetrahedra, which have no smearing but converge more slowly with the k-mesh. The density, the spin and orbital moments and the elements' shares have a Gaussian smearing of 0.1 eV. The PAW data and the cutoff, of 561 eV, are the defaults of the DFT code.", "The remaining notes are on the crystal's structure and ground state.", "Learned potentials relaxed some other structures of this formula and put them higher, and DFT didn't calculate them, so one may still be lower."]}, "run_times": {"this_property": ["r²SCAN single point (4 atoms, 576 k-points, spin-polarised): 8 s on 4 vCPUs (Intel Xeon).", "NumPy and SciPy, dipolar sum over the spin density: 1 s on 4 vCPUs (Intel Xeon).", "r²SCAN single point with force-theorem magnetic anisotropy, continued from the converged state (4 atoms, 576 k-points, 4,608-point k-mesh for the non-self-consistent bands, spin-polarised): 60 s on 4 vCPUs (Intel Xeon).", "Together these used 4.6 vCPU-minutes."]}}